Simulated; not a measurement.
{"formula": "La2Ir12P7", "space_group": "P-6", "property": "Mössbauer parameters", "of": {"nucleus": "193Ir"}, "method": {"name": "r²SCAN", "program": "dft", "known_error": "These runs use's own PAW data, which differ from the ground state's."}, "notes": ["Spin–orbit coupling is left out, which can move the gradients at and beside Ir. In our tests it moved some heavy elements' by next to nothing, and Bi's in Bi₂Se₃ by over half."], "structure": {"cell": {"a": 9.682, "c": 3.955}, "sites": [["La", "1a", 0, 0, 0], ["La", "1d", "1/3", "2/3", 0.5], ["Ir", "3j", 0.1147, 0.3964, 0], ["Ir", "3j", 0.4013, 0.2278, 0], ["Ir", "3k", 0.0495, 0.7866, 0.5], ["Ir", "3k", 0.5111, 0.0556, 0.5], ["P", "1e", "2/3", "1/3", 0], ["P", "3j", 0.0731, 0.6182, 0], ["P", "3k", 0.266, 0.0478, 0.5]], "relaxed_in": "r²SCAN", "starting_structure": "a calculated one from the Alexandria database"}, "values": {"sites": {"Ir1": {"isomer_shift_mm_per_s": -0.89, "quadrupole_splitting_mm_per_s": -0.94, "Vzz_1e21_V_per_m2": -5.62, "asymmetry": 0.72, "Vzz_axis": "at right angles to c (towards a neighbouring P)"}, "Ir2": {"isomer_shift_mm_per_s": -0.79, "quadrupole_splitting_mm_per_s": 1.27, "Vzz_1e21_V_per_m2": 7.99, "asymmetry": 0.41, "Vzz_axis": "along c"}, "Ir3": {"isomer_shift_mm_per_s": -0.68, "quadrupole_splitting_mm_per_s": -1.34, "Vzz_1e21_V_per_m2": -8.47, "asymmetry": 0.42, "Vzz_axis": "at right angles to c (towards a neighbouring P)"}, "Ir4": {"isomer_shift_mm_per_s": -1.44, "quadrupole_splitting_mm_per_s": -1.31, "Vzz_1e21_V_per_m2": -8.33, "asymmetry": 0.34, "Vzz_axis": "at right angles to c (towards a neighbouring P)"}}, "mean_isomer_shift_mm_per_s": -0.95}, "ground_state": {"method": "r²SCAN", "program": "dft", "energy_above_hull_meV_per_atom": 78, "magnetic_order": "none"}, "notes_on_the_results": {"notes": ["The parameters are for atoms at rest. Velocities are for the γ ray of 73 keV. The splitting has the sign of eQVzz, for the ground level's tabulated quadrupole moment Q of +751 mb (Stone, IAEA, INDC(NDS)-0833, 2021). A site's number counts its element's sites in the structure's order.", "By Löwdin's projections in the DFT code, Ir2's d orbitals hold 8.07 electrons, and dxy + dx²−y² − (dxz + dyz)/2 − dz² is −0.08, with z along the axis of Vzz; Ir3's d orbitals hold 8.06 electrons, and dxy + dx²−y² − (dxz + dyz)/2 − dz² is +0.10, with z along the axis of Vzz; Ir4's d orbitals hold 8.09 electrons, and dxy + dx²−y² − (dxz + dyz)/2 − dz² is +0.13, with z along the axis of Vzz. These counts move charge from anions to cations, so they compare only between sites with like neighbours, and to about 0.03 electron. A positive imbalance makes Vzz more positive, but uneven p orbitals, which aren't counted, often outweigh it.", "The isomer shift is against Ir metal, from the density at the nucleus by a straight line that is fitted to the measured shifts of 7 sites. So few sites make the known error itself unsure, and five of them are complex ions, which we calculated in salts of our own choice."]}, "run_times": {"this_property": ["r²SCAN single point with electric field gradients (21 atoms, 784 k-points): 5.9 min on 4 vCPUs (Intel Xeon).", "r²SCAN single point with electric field gradients on a coarser k-mesh as a check (21 atoms, 325 k-points): 96 s on 4 vCPUs (Intel Xeon).", "r²SCAN single point (21 atoms, 325 k-points): 24 s on 16 vCPUs (Intel Xeon).", "Together these used 36 vCPU-minutes."]}}